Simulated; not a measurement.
{"formula": "In2S3", "space_group": "Cc", "property": "effective masses", "method": {"name": "r²SCAN+rVV10 without spin–orbit coupling or phonons, as the bare bands' conductivity masses, averaged over each edge's carriers at 300 K", "program": "The DFT code and BoltzTraP2 26.3.1", "known_error": "In our tests against HSE06 with spin–orbit coupling, r²SCAN's mean masses were 8% off for the electrons of 12 semiconductors and 13% off for the holes of nine, which were mostly too light."}, "notes": ["A carrier's mass is the harmonic mean over directions.", "The distance to the next band is the least at one k-point, among the states within 0.1 eV of the edge.", "The remaining notes are on the crystal's structure and ground state.", "The gap in r²SCAN+rVV10 is typically 20 to 30% too narrow, by our tests."], "values": {"electron_mass_mₑ": 0.23, "electron_masses_by_direction_mₑ": {"at 7° from the normal to the ab plane": 0.21, "across that direction": 0.24}, "electron_density_of_states_mass_mₑ": 0.22, "effective_density_of_conduction_states_at_300_K_per_cm3": 2.6e+18, "conduction_bottom_at": "Γ", "distance_to_the_next_conduction_band_eV": 1.14, "hole_mass_mₑ": 1.2, "hole_masses_by_direction_mₑ": {"at 9° from c": 0.48, "along b": 3.8, "at 9° from the normal to the bc plane": 6.5}, "hole_density_of_states_mass_mₑ": 2.0, "effective_density_of_valence_states_at_300_K_per_cm3": 7.3e+19, "valence_top_at": "Γ", "distance_to_the_next_valence_band_eV": 0.12}, "structure": {"cell": {"a": 6.851, "b": 11.776, "c": 6.816, "beta": 109.52}, "sites": [["In", "4a", 0, 0.083, 0], ["In", "4a", 0.0281, 0.2594, 0.5038], ["S", "4a", 0.1298, 0.4236, 0.354], ["S", "4a", 0.1426, 0.2602, 0.8926], ["S", "4a", 0.167, 0.0824, 0.3885]], "relaxed_in": "r²SCAN+rVV10", "starting_structure": "a calculated one from the Alexandria database"}, "ground_state": {"method": "r²SCAN+rVV10", "program": "dft", "energy_above_hull_meV_per_atom": 67, "magnetic_order": "none"}, "notes_on_the_results": {"notes": ["The remaining notes are on the crystal's structure and ground state.", "The crystal lies 67 meV per atom above another structure of this formula, a measured one (COD 4000813) in space group I4_1/amd."]}, "run_times": {"this_property": ["r²SCAN+rVV10 single point with band energies, 5 runs (10 atoms, 32 k-points): from 8 s (bands at 68 k-points) to 21 s (bands at 320 k-points) on 16 vCPUs (AMD EPYC), summing to 82 s.", "BoltzTraP2, band interpolation and Boltzmann transport (10 atoms, 3 bands, 580 irreducible k-points): 6 s on 4 vCPUs (AMD EPYC).", "Together these used 22 vCPU-minutes."]}}